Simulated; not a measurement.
{"material": "amorphous In₆Se₆₇S₂₇", "family": "selector and phase-change alloys", "design": {"base": "Se", "second": "S", "second_percent": 27, "third": "In", "third_percent": 6, "fourth": null, "fourth_percent": 0}, "nominal_atomic_percent": {"In": 6.0, "S": 27.0, "Se": 67.0}, "method": "A learned potential (a NEP) cooled 6 melts of about 100 atoms (starting temperature 1200 K) at 0.7 K/ps, under 0.3 GPa, and another, PET-MAD, annealed them. r²SCAN+rVV10 then relaxed each glass's atoms and volume at 0 K. The melts were cooled under a load, which was chosen to bring six trial glasses near their measured densities. So fast a quench leaves more disorder than a real glass has, and the composition may really crystallise or unmix. VASP then calculated the cells in r²SCAN+rVV10 at one k-point, without spin. A cell counts as relaxed if no force is over 0.15 eV/Å. A learned potential proposes how the ions follow a strain or a field, and directions in which it slides are pinned. That can leave one cell's modulus a fifth too high. The moduli are Voigt's averages, an upper bound. Neighbours are counted within 0.4 Å of the sum of their covalent radii but not across four-membered rings, and their means are over the atoms. The mean bond length averages each kind of bond's median. The formation energy is from the elements' crystals and molecules, whose runs had their own cutoff and k-meshes, with no correction. The electrons' responses are plain r²SCAN's. The spectrum is of independent electrons on a finer mesh, with the empty bands raised by HSE06's shift. Tauc's line is fitted where α is 100,000 to 400,000 per cm. The index is at 1550 nm, from that spectrum alone. The index leaves out the defects' absorption, below the Tauc gap or under 0.25 eV in r²SCAN. A nearly gapless cell's index can be a fifth from the others'.", "check_against_measurements": {"summary": "Against measurements on chalcogenide films and glasses, this method's mean error, and its root-mean-square error in a change, were: density 3% low and 4% (32 cases, and 1 with no value); Young's modulus 14% low and 20% (32 cases); index 7% high and 11% (18 cases); dielectric constant κ 4% high and 24% (8 cases, and 2 with no value); Tauc gap 22% low and 29% (27 cases). Over amorphous materials of all sorts, they were 1% high and 2% for 50 bond lengths, and 1% high and 13% for 53 coordination numbers. Between like materials the Tauc gap did no better than predicting no change. There were too few cases to judge dielectric constant κ. No formation energy or thermal conductivity was compared.", "properties": {"density": {"bar": "met", "least_change_taken_as_resolved": "10%"}, "Young's modulus": {"bar": "missed, with an error in a change of 20%, against a bar of 13% and 44% for predicting no change", "least_change_taken_as_resolved": "22%"}, "refractive index": {"bar": "missed, with an error in a change of 11%, against a bar of 3.5% and 22% for predicting no change", "least_change_taken_as_resolved": "13%"}, "mean bond length": {"bar": "missed, with an error in a change of 2.7% among films, against a bar of 2% and 22% for predicting no change", "least_change_taken_as_resolved": "4%"}, "mean coordination number": {"bar": "missed, with an error in a change of 13% (15% among films), against a bar of 10% and 69% for predicting no change", "least_change_taken_as_resolved": "17%"}}, "failed": {"Tauc gap, between like materials": "an error in a change of 29%, against a bar of 9% and 24% for predicting no change"}}, "remarks": ["Tauc's line is fitted to the cells' mean r²SCAN spectrum of independent electrons, raised by that much, where α is 100,000 to 400,000 cm⁻¹."], "density_g_per_cm3": {"mean": 3.829, "standard_error": 0.014, "cells": 6}, "youngs_modulus_gpa": {"mean": 12.492, "standard_error": 0.448, "cells": 6}, "refractive_index": {"mean": 2.526, "standard_error": 0.031, "cells": 4}, "tauc_gap_ev": {"mean": 1.509, "standard_error": 0.065, "cells": 4}, "mean_coordination": {"mean": 2.213, "standard_error": 0.01, "cells": 6}, "mean_bond_length_angstrom": {"mean": 2.357, "standard_error": 0.003, "cells": 6}, "formation_energy_ev_per_atom": {"mean": 0.018, "standard_error": 0.004, "cells": 6}, "reuss_lower_bound_on_youngs_modulus_gpa": 11.204, "neighbours": {"In": {"S": {"number": 1.278, "median_distance_angstrom": 2.547}, "Se": {"number": 3.167, "median_distance_angstrom": 2.663}}, "S": {"In": {"number": 0.284, "median_distance_angstrom": 2.547}, "S": {"number": 0.481, "median_distance_angstrom": 2.037}, "Se": {"number": 1.302, "median_distance_angstrom": 2.211}}, "Se": {"In": {"number": 0.284, "median_distance_angstrom": 2.663}, "S": {"number": 0.525, "median_distance_angstrom": 2.211}, "Se": {"number": 1.264, "median_distance_angstrom": 2.356}}}, "spectrum": {"note": "Near and below the gap it includes the defect states that so fast a quench leaves.", "photon_energy_ev": [0.5, 1.0, 1.5, 2.0, 2.5, 3.0, 3.5, 4.0, 4.5], "epsilon_2": [0.0, 1.998, 0.623, 1.286, 3.554, 5.378, 6.619, 7.065, 6.751]}, "notes_on_the_results": {"remarks": ["Cell 1 gave no response to a field. Its gap in r²SCAN is under 0.25 eV, which is too narrow for a finite field.", "Cell 2 gave no response to a field. Its gap in r²SCAN is under 0.25 eV, which is too narrow for a finite field.", "Cell 3 gave no response to a field. Its gap in r²SCAN is under 0.25 eV, which is too narrow for a finite field.", "Cell 4 gave no response to a field. Its gap in r²SCAN is under 0.25 eV, which is too narrow for a finite field.", "HSE06's highest filled and lowest empty levels at Γ, which may be a defect's, lie 0.30, 0.21, 0.30, 0.23 eV apart in the cells. It puts the six levels on each side of the gap 0.52 eV further apart, on average, than r²SCAN does.", "The cells' own indices are 2.600, 2.497, 2.460, 2.545, and those cells' mean density is 3.808 g/cm³."]}, "run_times": ["melt and quench on a learned NEP in LAMMPS, and an anneal on PET-MAD-S 1.6, 6 runs (100 atoms): 654 to 1,037 s each on 4 vCPUs (AMD EPYC, Intel Xeon).", "r²SCAN+rVV10 relaxation in VASP, 6 runs (100 atoms): 841 to 3,013 s each on 16 vCPUs (AMD EPYC, Intel Xeon).", "a step, with no result, 4 runs: 70 to 173 s each on 16 vCPUs (AMD EPYC, Intel Xeon).", "r²SCAN+rVV10 elastic constants in VASP, 6 runs (100 atoms): 1,041 to 1,864 s each on 16 vCPUs (AMD EPYC, Intel Xeon).", "HSE06 levels in VASP, 4 runs (100 atoms): 188 to 674 s each on 16 vCPUs (AMD EPYC, Intel Xeon).", "r²SCAN optical spectrum in VASP, 4 runs (100 atoms): 900 to 1,173 s each on 16 vCPUs (AMD EPYC)."]}